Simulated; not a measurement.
{"formula": "Na3ScMo2O6", "space_group": "C2/m", "property": "refractive index and optical absorption", "method": {"name": "r²SCAN+U by independent particles, moved to HSE06's gap, without excitons, local fields, phonons or spin–orbit coupling", "program": "dft", "known_error": "We have no test on magnets, and in our tests on 54 other crystals with direct gaps over 1.2 eV, it missed the refractive index measured below the gap by 3% on average."}, "notes": ["In a magnet one shift for all transitions is crude, and those within an ion's own shell, which colour many such crystals, are missing.", "The onsets share the error of HSE06's gap. In our one test on a magnet of a 4d or 5d metal HSE06's gap was about 2 eV wider than the measured one, and in 44 magnetic insulators of 3d metals it missed by 0.7 eV on average.", "Coordinates of k are in the reciprocal axes of the conventional cell.", "The remaining notes are on the crystal's structure and ground state.", "The gap in r²SCAN+U may be too narrow, but a U on Mo or W can also open a gap in a crystal that is really a metal.", "r²SCAN+U can choose the wrong magnetic order, or give one to a crystal that really has none."], "caution": "Some of these results are doubtful; see the notes after them.", "structure": {"cell": {"a": 5.464, "b": 9.464, "c": 5.705, "beta": 108.61}, "sites": [["Na", "2a", 0, 0, 0], ["Na", "4g", 0, 0.3319, 0], ["Sc", "2d", 0, 0.5, 0.5], ["Mo", "4h", 0, 0.1666, 0.5], ["O", "4i", 0.242, 0, 0.7109], ["O", "8j", 0.2345, 0.3358, 0.7111]], "relaxed_in": "r²SCAN+U (U = 2.7 eV on Mo)", "starting_structure": "a calculated one from the Alexandria database"}, "values": {"refractive_index_at_long_wavelengths": 2.06, "electronic_permittivity": 4.23, "refractive_index_at_589_nm": 2.13, "refractive_index_at_589_nm_by_polarisation": {"perpendicular to the ab plane": 1.98, "along a": 2.2, "along b": 2.2}, "birefringence_at_long_wavelengths": 0.178, "birefringence_at_589_nm": 0.219, "abbe_number": 20, "onset_of_direct_absorption_at_1_per_μm_eV": 3.81, "onset_above_band_gap_eV": 0.22, "onset_of_direct_absorption_at_10_per_μm_eV": 3.87, "direct_absorption_at_589_nm_per_μm": 0, "efficiency_of_an_ideal_solar_cell_0.5_μm_thick_by_direct_absorption_percent": 0.3}, "ground_state": {"method": "r²SCAN+U", "program": "dft", "energy_above_hull_meV_per_atom": 0, "magnetic_order": "antiferromagnetic"}, "notes_on_the_results": {"notes": ["Every transition is moved down by 0.14 eV, which makes the least direct gap 3.74 eV, as in HSE06. The band gap in HSE06 is 3.59 eV, and without phonons nothing is absorbed between the two.", "The transition across r²SCAN+U's least direct gap, at the zone-boundary point k = (0, 1, 0), is forbidden or nearly so: its Kane energy 2|p|²/m is under 0.01 eV. The first transition at that point whose mean Kane energy is 1 eV or more lies 2.56 eV higher.", "The polarisations' onsets lie close together: their spread, from where one reaches 1 per μm to where all do, is 0.04 eV.", "Up to 11 eV, the mean ε₂, smoothed by 0.1 eV, has peaks of 4.4 at 4.1 eV, 1.1 at 5.0 eV, 6.6 at 7.4 eV and 6.5 at 8.7 eV.", "HSE06 can hold up moments and open a false gap in a compound of a 4d or 5d metal that is really a metal, as many ruthenates and molybdates are.", "The remaining notes are on the crystal's structure and ground state.", "A U works against bonds between atoms of Mo or W, and favours moments in their place. In this crystal, atoms of Mo or W have moments, and their polyhedra share edges or faces. Not all such neighbours really bond. But if these do, their moments, their couplings and the gap may be false, and a form with shorter bonds may be more stable. An oxide may also seem much more stable than it is: of 36 with such moments, the U lowered the energy above the hull in 28, and by over 100 meV per atom in 11."]}, "run_times": {"this_property": ["HSE06 single point with band energies (12 atoms, 36 k-points, bands at 5 k-points, spin-polarised): 15 s on 16 vCPUs (AMD EPYC).", "PBEsol+U single point (12 atoms, 3×3×3 k-mesh, spin-polarised): 9 s on 4 vCPUs (Intel Xeon).", "HSE06 single point (12 atoms, 36 k-points, spin-polarised): 11 s on 16 vCPUs (AMD EPYC).", "r²SCAN+U single point with independent-particle optics (12 atoms, 256 k-points, 128-point k-mesh for the optics, 99 bands, k·p interpolation between the k-points, spin-polarised): 60 s on 16 vCPUs (Intel Xeon).", "r²SCAN+U single point with independent-particle optics (12 atoms, 256 k-points, 1 k-point for the optics, 35 empty bands, spin-polarised): 54 s on 16 vCPUs (Intel Xeon).", "Together these used 38 vCPU-minutes."]}}